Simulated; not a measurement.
{"formula": "PdPt2Cu2", "space_group": "Cmmm", "property": "electric field gradients and quadrupole couplings", "method": {"name": "r²SCAN", "program": "our DFT code", "known_error": "These runs use's own PAW data, which differ from the ground state's."}, "notes": ["The gradients are for atoms at rest. Vzz is the tensor's principal value of largest size. A coupling is the size of eQVzz/h, for the isotope's tabulated quadrupole moment Q (Stone, IAEA, INDC(NDS)-0833, 2021).", "Spin–orbit coupling is left out, which can move the gradients at and beside Pt. In our tests it moved some heavy elements' by next to nothing, and Bi's in Bi₂Se₃ by over half.", "We haven't compared a gradient at Pt with measurement, so the known error doesn't cover it."], "caution": "Some of these results are doubtful; see the notes after them.", "values": {"sites": {"Pd": {"Vzz_1e21_V_per_m2": 0.76, "asymmetry": 0.91, "isotope": "105Pd", "quadrupole_coupling_size_MHz": 12.2, "highest_NQR_line_MHz": 3.27}, "Pt": {"Vzz_1e21_V_per_m2": 4.5, "asymmetry": 0.13, "Vzz_axis": "along b"}, "Cu": {"Vzz_1e21_V_per_m2": -1.49, "asymmetry": 0.35, "isotope": "63Cu", "quadrupole_coupling_size_MHz": 7.93, "highest_NQR_line_MHz": 4.05}}}, "structure": {"cell": {"a": 2.716, "b": 18.957, "c": 2.725}, "sites": [["Pd", "2a", 0, 0, 0], ["Pt", "4i", 0, 0.1892, 0], ["Cu", "4j", 0, 0.4057, 0.5]], "relaxed_in": "r²SCAN", "starting_structure": "a calculated one from the Alexandria database"}, "ground_state": {"method": "r²SCAN", "program": "our DFT code", "energy_above_hull_meV_per_atom": 92, "magnetic_order": "none"}, "notes_on_the_results": {"notes": ["At Pt, a coarser mesh of k-points changes the gradient by 18%.", "By Löwdin's projections in our DFT code, Pt's d orbitals hold 9.03 electrons, and dxy + dx²−y² − (dxz + dyz)/2 − dz² is 0.00, with z along the axis of Vzz. These counts move charge from anions to cations, so they compare only between sites with like neighbours, and to about 0.03 electron. A positive imbalance makes Vzz more positive, but uneven p orbitals, which aren't counted, often outweigh it.", "The gradient at Pd and Pt is what is left of large parts that cancel. In our repeats of gradients over 0.3 × 10²¹ V/m² that passed our other checks, our DFT code's and VASP's sizes differed by over a quarter at 3 of 36 sites of Pd.", "At Pd and Cu, a coarser mesh of k-points may change the gradient by up to a quarter, or by 0.04 × 10²¹ V/m² where it is small.", "Where the asymmetry is near 1, Vzz's sign and axis say little."]}, "run_times": {"this_property": ["Our DFT code, r²SCAN single point with electric field gradients (5 atoms, 5,400 k-points): 3.3 min on 4 vCPUs (Intel Xeon).", "Our DFT code, r²SCAN single point with electric field gradients on a coarser k-mesh as a check (5 atoms, 3,000 k-points): 36 s on 4 vCPUs (Intel Xeon).", "Our DFT code, r²SCAN single point (5 atoms, 1,440 k-points): 23 s on 4 vCPUs (AMD EPYC).", "Together these used 17 vCPU-minutes."]}}